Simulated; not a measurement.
{"formula": "MgRhCuAu", "space_group": "Pmmm", "property": "Bader charges", "method": {"name": "r²SCAN, with Bader's analysis of the density", "program": "our DFT code", "known_error": "In our tests on over 100 crystals, our DFT code's and VASP's mean charges of an element differed by 0.01 e in the median, and by about 0.3 e at most, in perchlorates, where our DFT code's match a calculation with all the electrons."}, "notes": ["A Bader charge is not an oxidation state: in a salt it's usually smaller, and in an alloy it also counts how the atoms share the space.", "Our own script averages the atoms' charges, and gives any maximum of the density on a bond between two like atoms of a non-metal or metalloid to those atoms.", "Electrons between the atoms, as in an electride, count as an atom's unless the density has a maximum there.", "The values leave out spin–orbit coupling."], "structure": {"cell": {"a": 3.619, "b": 3.957, "c": 4.072}, "sites": [["Mg", "1a", 0, 0, 0], ["Rh", "1f", 0.5, 0.5, 0], ["Cu", "1g", 0, 0.5, 0.5], ["Au", "1d", 0.5, 0, 0.5]], "relaxed_in": "r²SCAN", "starting_structure": "a calculated one from the Alexandria database"}, "values": {"mean_charges_e": {"Mg": 1.62, "Rh": -0.73, "Cu": 0.04, "Au": -0.93}, "mean_basin_volumes_Å3": {"Mg": 5.1, "Rh": 19.4, "Cu": 12.7, "Au": 21.2}}, "ground_state": {"method": "r²SCAN", "program": "our DFT code", "energy_above_hull_meV_per_atom": 15, "magnetic_order": "none"}, "run_times": {"this_property": ["Our DFT code, r²SCAN single point with Bader charges (4 atoms, 3,432 k-points): 33 s on 4 vCPUs (AMD EPYC)."]}}